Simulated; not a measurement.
{"material": "CuAu(101) on Si₃N₄(0001) (α-silicon nitride structure)", "family": "metal films on covalent crystals", "design": {"metal": "CuAu(101)", "substrate": "alpha-Si3N4(0001)"}, "interface": "CuAu(101) on Si₃N₄(0001) (α-silicon nitride structure)", "metal_structure": "L1₀", "model": "A clean film on a clean face, at 0 K. It is strained to a common cell with at least six of its atoms to a layer, and never to a smaller one or a multiple of that, even where the two lattices match, so it usually meets the face at many different sites. The work of adhesion is the work to part them, or twice the metal's surface energy if that is less. The contact angle follows from it by the Young–Dupré equation.", "method": "r²SCAN+rVV10 with PAW at 450 eV, in the DFT code. The learned potential PET-MAD searched for the face's reconstruction and the film's placing, and DFT relaxed the lowest that it found, with the ceramic's lower half held and the film's outer layers rigid. There is no dipole correction. Each material's crystal and surface energy, and an insulator's band edges, were calculated once beforehand, and aren't among this design's timed runs.", "check_against_measurements": {"summary": "This method failed its check. The work of adhesion was compared with published wetting, mostly read at second hand. Nearly all is of liquid drops, whose works were divided by 0.78, the median ratio of the liquids' measured tensions to the calculated surface energies. On 27 pairs, changes were 0.65 J/m² off, where 0.45 was allowed and predicting none gives 0.61, and the values were 0.7 J/m² too high on average, perhaps because the measured faces were oxidised. Changes of metal on one crystal were 0.44 off, against 0.70, and changes of crystal 0.92, against 0.36. The angle was not scored, and the height and the barrier are unchecked. Only six of the listed crystals were compared, and no film of Sb, Bi or a compound.", "properties": {}}, "known_limit": "The work to part is the strained film's, while the metal's surface energy is the unstrained one. The contact angle, the cap on the work of adhesion and any interface energy therefore mix the two, and may be biased where the strain changes the film's area by over 5%, as it does in this cell. The size of that bias wasn't calculated.", "warnings": ["To fit the cell, the film is strained by over 7% in one direction, far more than a thick film would hold. The work to part is that strained film's, while the metal's surface energy, which sets the contact angle and caps the work of adhesion, is the unstrained one.", "The film is perfectly ordered, and none of its elements is let gather at a face. Its contact angle is only formal."], "work_of_adhesion_J_per_m2": 0.76, "work_to_part_J_per_m2": 0.76, "work_to_part_before_sides_relax_J_per_m2": 1.65, "work_to_part_by_PET_MAD_J_per_m2": 0.27, "given_back_as_sides_relax_J_per_m2": {"film": 0.23, "ceramic": 0.67}, "contact_angle_degrees": 118, "metal_surface_energy_J_per_m2": 1.41, "ceramic_surface_energy_mean_of_both_faces_J_per_m2": 2.71, "first_layer_above_highest_ceramic_atom_angstrom": 2.11, "first_layer_to_nearest_ceramic_atom": {"Au–N": {"least_angstrom": 2.65, "mean_angstrom": 3.15, "film_atoms": 9, "film_atoms_near_the_least": 3, "near_means_within_angstrom": 0.35}, "Au–Si": {"least_angstrom": 2.44, "mean_angstrom": 3.47, "film_atoms": 9, "film_atoms_near_the_least": 1, "near_means_within_angstrom": 0.35}, "Cu–N": {"least_angstrom": 1.93, "mean_angstrom": 2.67, "film_atoms": 9, "film_atoms_near_the_least": 4, "near_means_within_angstrom": 0.35}, "Cu–Si": {"least_angstrom": 2.39, "mean_angstrom": 3.09, "film_atoms": 9, "film_atoms_near_the_least": 3, "near_means_within_angstrom": 0.35}}, "in_the_top_angstrom_of_a_cell_of_the_bare_face": "4 N and 3 Si", "area_angstrom2": 103.8, "film_principal_strains": [-0.0146, -0.093], "angle_as_laid_between_film_shortest_in_plane_bond_and_face_shortest_repeat_degrees": 0.0, "k_mesh": [3, 2, 1], "electron_barrier_with_HSE06_edges_eV": 3.97, "ceramic_HSE06_gap_on_its_mesh_eV": 6.14, "barrier_range_over_the_middle_atoms_eV": 0.43, "barrier_definition": "The bulk's HSE06 conduction edge, lined up on the electrostatic potential at the slab's middle atoms, less the slab's r²SCAN+rVV10 Fermi level. The range is the span of those atoms' line-ups. That span is between single sites of a thin, relaxed slab, and isn't the mean's error. In 173 test designs the innermost atoms alone moved the mean by at most about 0.25 eV.", "bulk_HSE06_and_r2SCAN_edges_seconds_on_16_CPUs": 224, "crystals": ["Si₃N₄ is indexed in P31c, with a = 7.742 Å, c = 5.614 Å, as DFT relaxed it. It started from the Materials Project's entry mp-2245, which PET-MAD relaxed first.", "CuAu is indexed in P4/mmm, with a = 2.845 Å, c = 3.533 Å, as DFT relaxed it. It started from the Crystallography Open Database's entry 9004223, which PET-MAD relaxed first."], "structure_relaxed_by_PET_MAD": {"cell_angstrom": [[-3.871, 6.705, 0.0], [-11.613, -6.705, 0.0], [0.0, 0.0, 30.681]], "elements": ["N", "N", "N", "N", "N", "N", "Si", "Si", "Si", "Si", "Si", "Si", "N", "N", "N", "N", "Si", "Si", "Si", "Si", "Si", "Si", "N", "N", "N", "N", "N", "N", "N", "N", "N", "N", "N", "N", "Si", "Si", "Si", "Si", "Si", "Si", "N", "N", "N", "N", "Si", "Si", "Si", "Si", "Si", "Si", "N", "N", "N", "N", "N", "N", "N", "N", "N", "N", "N", "N", "Si", "Si", "Si", "Si", "Si", "Si", "N", "N", "N", "N", "Si", "Si", "Si", "Si", "Si", "Si", "N", "N", "N", "N", "N", "N", "N", "N", "N", "N", "N", "N", "Si", "Si", "Si", "Si", "Si", "Si", "N", "N", "N", "N", "Si", "Si", "Si", "Si", "Si", "Si", "N", "N", "N", "N", "N", "N", "Cu", "Cu", "Cu", "Cu", "Cu", "Cu", "Cu", "Cu", "Cu", "Au", "Au", "Au", "Au", "Au", "Au", "Au", "Au", "Au", "Cu", "Cu", "Cu", "Cu", "Cu", "Cu", "Cu", "Cu", "Cu", "Au", "Au", "Au", "Au", "Au", "Au", "Au", "Au", "Au", "Cu", "Cu", "Cu", "Cu", "Cu", "Cu", "Cu", "Cu", "Cu", "Au", "Au", "Au", "Au", "Au", "Au", "Au", "Au", "Au", "Cu", "Cu", "Cu", "Cu", "Cu", "Cu", "Cu", "Cu", "Cu", "Au", "Au", "Au", "Au", "Au", "Au", "Au", "Au", "Au"], "positions_angstrom": [[-5.569, 2.568, 6.002], [-9.44, -4.137, 6.002], [-2.764, 0.285, 5.84], [-10.506, 0.285, 5.84], [-2.72, 3.748, 5.825], [-6.591, -2.956, 5.825], [-1.308, 0.948, 6.092], [-9.05, 0.948, 6.092], [-4.232, 3.606, 6.315], [-8.103, -3.099, 6.315], [-6.131, 0.968, 6.135], [-10.002, -5.737, 6.135], [-11.434, -6.125, 5.5], [-7.563, 0.58, 5.5], [-3.931, -2.194, 6.773], [-11.673, -2.194, 6.773], [-5.474, -2.934, 7.065], [-13.216, -2.934, 7.065], [-3.62, -0.48, 7.026], [-11.362, -0.48, 7.026], [-6.5, 3.534, 7.199], [-10.371, -3.171, 7.199], [-5.12, 4.563, 7.389], [-8.992, -2.142, 7.389], [-8.894, 2.123, 7.353], [-12.765, -4.582, 7.353], [-5.298, 0.027, 7.271], [-13.04, 0.027, 7.271], [-6.613, 2.628, 8.675], [-10.484, -4.077, 8.675], [-6.037, -2.318, 8.635], [-13.779, -2.318, 8.635], [-2.866, -0.332, 8.647], [-10.608, -0.332, 8.647], [-8.056, 1.694, 8.775], [-11.927, -5.011, 8.775], [-6.098, -0.595, 8.722], [-13.84, -0.595, 8.722], [-5.188, 5.599, 8.76], [-9.059, -1.106, 8.76], [-15.472, -0.001, 8.706], [-7.729, -0.001, 8.706], [-3.873, 2.236, 9.574], [-7.744, -4.469, 9.574], [-3.649, 0.549, 9.915], [-11.391, 0.549, 9.915], [-2.522, 3.27, 9.915], [-6.393, -3.435, 9.915], [-5.442, 2.886, 9.915], [-9.313, -3.819, 9.915], [-1.242, 2.114, 10.137], [-8.985, 2.114, 10.137], [-5.29, 0.019, 10.137], [-13.032, 0.019, 10.137], [-5.081, 4.572, 10.137], [-8.952, -2.133, 10.137], [-6.089, 2.298, 11.414], [-9.893, -4.387, 11.501], [-2.816, 0.303, 11.43], [-10.598, 0.301, 11.472], [-2.678, 4.108, 11.435], [-6.61, -2.59, 11.424], [-1.298, 1.121, 11.556], [-9.083, 1.134, 11.565], [-4.162, 5.003, 11.544], [-8.091, -1.711, 11.594], [-6.136, 0.572, 11.535], [-13.82, 0.583, 11.581], [0.024, -0.0, 11.598], [-7.771, 0.0, 11.589], [-7.762, 4.481, 12.247], [-11.544, -2.24, 12.488], [-5.453, -2.803, 12.679], [-13.128, -2.854, 12.698], [-3.633, -0.586, 12.656], [-11.326, -0.554, 12.814], [-6.459, 3.449, 12.631], [-10.239, -3.319, 12.864], [-5.121, 4.541, 12.882], [-8.924, -2.166, 13.05], [-9.053, 2.2, 12.899], [-12.832, -4.563, 12.92], [-5.253, 0.006, 12.875], [-12.994, -0.013, 12.965], [-6.794, 2.715, 14.199], [-10.667, -4.197, 14.409], [-5.972, -2.113, 14.217], [-13.756, -2.206, 14.226], [-2.8, -0.531, 14.242], [-10.42, -0.376, 14.357], [-8.261, 1.787, 14.375], [-12.186, -5.08, 14.449], [-6.044, -0.355, 14.377], [-13.838, -0.487, 14.418], [-5.118, 5.363, 14.399], [-8.828, -1.163, 14.515], [-3.951, 6.638, 14.56], [-7.697, 0.164, 14.448], [-3.892, 2.191, 14.085], [-11.795, 2.231, 14.84], [-3.368, 0.842, 15.07], [-10.946, 0.856, 15.461], [-3.019, 3.318, 15.03], [-6.897, -3.168, 15.245], [-5.342, 2.382, 14.98], [-9.46, -4.671, 15.589], [-1.957, 1.928, 15.591], [-9.484, 2.132, 15.576], [-5.145, 0.669, 15.554], [-13.01, 0.276, 15.701], [-4.686, 4.01, 15.595], [-8.156, -2.08, 15.825], [-13.285, 0.212, 17.678], [-9.285, 2.55, 17.467], [-16.995, -2.058, 17.379], [-11.948, -1.908, 18.289], [-8.116, 0.359, 18.374], [-15.822, -4.202, 18.427], [-10.637, -4.153, 17.664], [-6.972, -1.767, 17.393], [-14.583, -6.234, 17.614], [-14.54, -1.961, 18.345], [-10.656, 0.299, 17.829], [-18.412, -4.103, 18.334], [-13.167, -4.164, 18.382], [-9.398, -1.923, 18.375], [-17.142, -6.454, 18.364], [-15.838, 0.271, 18.066], [-11.991, 2.513, 18.185], [-19.647, -1.865, 17.636], [-15.238, -0.814, 20.66], [-11.296, 1.463, 20.576], [-19.085, -3.0, 20.664], [-13.88, -3.092, 20.678], [-10.004, -0.767, 20.598], [-17.752, -5.3, 20.647], [-12.576, -5.395, 20.66], [-8.647, -3.11, 20.663], [-16.43, -7.616, 20.645], [-12.572, -0.798, 20.612], [-8.748, 1.514, 20.648], [-16.464, -3.042, 20.694], [-11.244, -3.087, 20.615], [-7.384, -0.865, 20.645], [-15.104, -5.413, 20.642], [-13.893, 1.37, 20.083], [-9.934, 3.721, 19.631], [-17.781, -0.948, 19.694], [-12.832, 0.507, 22.964], [-8.961, 2.742, 22.964], [-16.703, -1.728, 22.964], [-11.542, -1.728, 22.964], [-7.671, 0.507, 22.964], [-15.413, -3.963, 22.964], [-10.252, -3.963, 22.964], [-6.38, -1.728, 22.964], [-14.123, -6.198, 22.964], [-14.123, -1.728, 22.964], [-10.252, 0.507, 22.964], [-17.994, -3.963, 22.964], [-12.832, -3.963, 22.964], [-8.961, -1.728, 22.964], [-16.703, -6.198, 22.964], [-15.413, 0.507, 22.964], [-11.542, 2.742, 22.964], [-19.284, -1.728, 22.964], [-14.355, -0.372, 25.18], [-10.484, 1.863, 25.18], [-18.226, -2.607, 25.18], [-13.065, -2.607, 25.18], [-9.194, -0.372, 25.18], [-16.936, -4.842, 25.18], [-11.775, -4.842, 25.18], [-7.904, -2.607, 25.18], [-15.646, -7.077, 25.18], [-11.775, -0.372, 25.18], [-7.904, 1.863, 25.18], [-15.646, -2.607, 25.18], [-10.484, -2.607, 25.18], [-6.613, -0.372, 25.18], [-14.355, -4.842, 25.18], [-13.065, 1.863, 25.18], [-9.194, 4.098, 25.18], [-16.936, -0.372, 25.18]]}, "structure_relaxed_by_DFT": {"cell_angstrom": [[-3.871, 6.705, 0.0], [-11.613, -6.705, 0.0], [0.0, 0.0, 30.681]], "elements": ["N", "N", "N", "N", "N", "N", "Si", "Si", "Si", "Si", "Si", "Si", "N", "N", "N", "N", "Si", "Si", "Si", "Si", "Si", "Si", "N", "N", "N", "N", "N", "N", "N", "N", "N", "N", "N", "N", "Si", "Si", "Si", "Si", "Si", "Si", "N", "N", "N", "N", "Si", "Si", "Si", "Si", "Si", "Si", "N", "N", "N", "N", "N", "N", "N", "N", "N", "N", "N", "N", "Si", "Si", "Si", "Si", "Si", "Si", "N", "N", "N", "N", "Si", "Si", "Si", "Si", "Si", "Si", "N", "N", "N", "N", "N", "N", "N", "N", "N", "N", "N", "N", "Si", "Si", "Si", "Si", "Si", "Si", "N", "N", "N", "N", "Si", "Si", "Si", "Si", "Si", "Si", "N", "N", "N", "N", "N", "N", "Cu", "Cu", "Cu", "Cu", "Cu", "Cu", "Cu", "Cu", "Cu", "Au", "Au", "Au", "Au", "Au", "Au", "Au", "Au", "Au", "Cu", "Cu", "Cu", "Cu", "Cu", "Cu", "Cu", "Cu", "Cu", "Au", "Au", "Au", "Au", "Au", "Au", "Au", "Au", "Au", "Cu", "Cu", "Cu", "Cu", "Cu", "Cu", "Cu", "Cu", "Cu", "Au", "Au", "Au", "Au", "Au", "Au", "Au", "Au", "Au", "Cu", "Cu", "Cu", "Cu", "Cu", "Cu", "Cu", "Cu", "Cu", "Au", "Au", "Au", "Au", "Au", "Au", "Au", "Au", "Au"], "positions_angstrom": [[-5.569, 2.568, 6.002], [-9.44, -4.137, 6.002], [-2.764, 0.285, 5.84], [-10.506, 0.285, 5.84], [-2.72, 3.748, 5.825], [-6.591, -2.956, 5.825], [-1.308, 0.948, 6.092], [-9.05, 0.948, 6.092], [-4.232, 3.606, 6.315], [-8.103, -3.099, 6.315], [-6.131, 0.968, 6.135], [-10.002, -5.737, 6.135], [-11.434, -6.125, 5.5], [-7.563, 0.58, 5.5], [-3.931, -2.194, 6.773], [-11.673, -2.194, 6.773], [-5.474, -2.934, 7.065], [-13.216, -2.934, 7.065], [-3.62, -0.48, 7.026], [-11.362, -0.48, 7.026], [-6.5, 3.534, 7.199], [-10.371, -3.171, 7.199], [-5.12, 4.563, 7.389], [-8.992, -2.142, 7.389], [-8.894, 2.123, 7.353], [-12.765, -4.582, 7.353], [-5.298, 0.027, 7.271], [-13.04, 0.027, 7.271], [-6.613, 2.628, 8.675], [-10.484, -4.077, 8.675], [-6.037, -2.318, 8.635], [-13.779, -2.318, 8.635], [-2.866, -0.332, 8.647], [-10.608, -0.332, 8.647], [-8.056, 1.694, 8.775], [-11.927, -5.011, 8.775], [-6.098, -0.595, 8.722], [-13.84, -0.595, 8.722], [-5.188, 5.599, 8.76], [-9.059, -1.106, 8.76], [-15.472, -0.001, 8.706], [-7.729, -0.001, 8.706], [-3.873, 2.236, 9.574], [-7.744, -4.469, 9.574], [-3.649, 0.549, 9.915], [-11.391, 0.549, 9.915], [-2.522, 3.27, 9.915], [-6.393, -3.435, 9.915], [-5.442, 2.886, 9.915], [-9.313, -3.819, 9.915], [-1.242, 2.114, 10.137], [-8.985, 2.114, 10.137], [-5.29, 0.019, 10.137], [-13.032, 0.019, 10.137], [-5.081, 4.572, 10.137], [-8.952, -2.133, 10.137], [-6.091, 2.305, 11.418], [-9.897, -4.388, 11.491], [-2.821, 0.308, 11.435], [-10.593, 0.298, 11.468], [-2.683, 4.11, 11.431], [-6.608, -2.581, 11.415], [-1.304, 1.124, 11.555], [-9.082, 1.138, 11.564], [-4.168, 5.004, 11.547], [-8.091, -1.706, 11.59], [-6.133, 0.577, 11.536], [-13.824, 0.583, 11.574], [0.019, 0.002, 11.599], [-7.769, 0.005, 11.588], [-7.755, 4.501, 12.259], [-11.55, -2.243, 12.472], [-5.446, -2.793, 12.662], [-13.135, -2.854, 12.691], [-3.633, -0.564, 12.682], [-11.327, -0.561, 12.798], [-6.459, 3.458, 12.641], [-10.242, -3.318, 12.847], [-5.114, 4.54, 12.896], [-8.93, -2.161, 13.045], [-9.053, 2.21, 12.891], [-12.847, -4.56, 12.916], [-5.258, 0.022, 12.886], [-12.992, -0.014, 12.95], [-6.796, 2.713, 14.203], [-10.663, -4.192, 14.366], [-5.993, -2.106, 14.183], [-13.774, -2.201, 14.21], [-2.794, -0.517, 14.263], [-10.441, -0.386, 14.346], [-8.277, 1.799, 14.376], [-12.181, -5.063, 14.439], [-6.073, -0.352, 14.373], [-13.838, -0.482, 14.397], [-5.116, 5.374, 14.41], [-8.842, -1.161, 14.515], [-3.942, 6.652, 14.55], [-7.728, 0.169, 14.433], [-3.883, 2.146, 14.159], [-11.822, 2.237, 14.797], [-3.363, 0.811, 15.189], [-11.054, 0.817, 15.442], [-3.007, 3.313, 15.04], [-6.894, -3.191, 15.191], [-5.352, 2.376, 15.001], [-9.483, -4.637, 15.577], [-1.902, 1.98, 15.59], [-9.512, 2.159, 15.556], [-5.206, 0.656, 15.568], [-12.977, 0.285, 15.666], [-4.685, 4.018, 15.588], [-8.112, -2.074, 15.809], [-13.242, 0.118, 17.634], [-9.25, 2.47, 17.442], [-16.994, -2.076, 17.37], [-11.925, -1.995, 18.133], [-8.083, 0.303, 18.256], [-15.787, -4.27, 18.274], [-10.612, -4.203, 17.637], [-6.963, -1.834, 17.387], [-14.528, -6.371, 17.56], [-14.518, -2.029, 18.277], [-10.619, 0.226, 17.772], [-18.378, -4.149, 18.274], [-13.163, -4.238, 18.224], [-9.375, -1.986, 18.333], [-17.118, -6.48, 18.165], [-15.796, 0.211, 18.058], [-11.962, 2.442, 18.125], [-19.642, -1.94, 17.65], [-15.224, -0.87, 20.555], [-11.281, 1.4, 20.486], [-19.08, -3.053, 20.571], [-13.85, -3.17, 20.546], [-10.007, -0.812, 20.503], [-17.726, -5.387, 20.505], [-12.565, -5.428, 20.529], [-8.636, -3.174, 20.563], [-16.438, -7.65, 20.492], [-12.573, -0.866, 20.464], [-8.72, 1.448, 20.515], [-16.443, -3.117, 20.542], [-11.228, -3.132, 20.471], [-7.39, -0.918, 20.503], [-15.097, -5.456, 20.513], [-13.872, 1.322, 20.008], [-9.939, 3.65, 19.598], [-17.758, -0.986, 19.694], [-12.809, 0.47, 22.816], [-8.938, 2.705, 22.816], [-16.68, -1.765, 22.816], [-11.519, -1.765, 22.816], [-7.648, 0.47, 22.816], [-15.39, -4.0, 22.816], [-10.228, -4.0, 22.816], [-6.357, -1.765, 22.816], [-14.1, -6.235, 22.816], [-14.099, -1.765, 22.816], [-10.228, 0.47, 22.816], [-17.97, -4.0, 22.816], [-12.809, -4.0, 22.816], [-8.938, -1.765, 22.816], [-16.68, -6.235, 22.816], [-15.39, 0.47, 22.816], [-11.519, 2.705, 22.816], [-19.261, -1.765, 22.816], [-14.332, -0.41, 25.032], [-10.461, 1.825, 25.032], [-18.203, -2.645, 25.032], [-13.042, -2.645, 25.032], [-9.171, -0.41, 25.032], [-16.913, -4.88, 25.032], [-11.751, -4.88, 25.032], [-7.88, -2.645, 25.032], [-15.622, -7.114, 25.032], [-11.751, -0.41, 25.032], [-7.88, 1.825, 25.032], [-15.622, -2.645, 25.032], [-10.461, -2.645, 25.032], [-6.59, -0.41, 25.032], [-14.332, -4.88, 25.032], [-13.042, 1.825, 25.032], [-9.171, 4.06, 25.032], [-16.913, -0.41, 25.032]]}, "notes_on_the_results": {"warnings": ["The ceramic's top, from which the height is taken, is at its highest N, and 0.24 Å above the bare face's. Of the atoms in its outer 1 Å, 2 of 9 N have risen by 0.24 to 0.78 Å, 4 of 6 Si have risen by 0.19 to 0.58 Å and 1 of 9 N has sunk by 0.17 Å. The rest have kept their heights within 0.1 Å."]}, "run_times": ["search of a film's placings with PET-MAD (184 atoms): 178 s on 16 vCPUs (Intel Xeon).", "r²SCAN+rVV10 relaxation of a slab, 5 runs (72 to 184 atoms): 81 to 1,874 s each on 16 vCPUs (AMD EPYC, Intel Xeon).", "r²SCAN+rVV10 levels of a slab (184 atoms): 175 s on 16 vCPUs (Intel Xeon)."]}